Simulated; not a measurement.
{"material": "amorphous Ca₀.₇Al₀.₃O₀.₈₄N₀.₂₁ on GaN", "family": "amorphous insulators on GaN and silicon carbide", "design": {"channel": "GaN", "host": "Ca", "guest": "Al", "share": 0.3, "nitrogen": 0.2}, "what": "one cell of amorphous Ca₀.₇Al₀.₃O₀.₈₄N₀.₂₁", "formula": "Al17Ca40N11O49", "method": "Quenched from the melt with the learned potential PET-MAD, which also gave the vibrations, and relaxed with its cell in r²SCAN (our DFT code). The gap with vibrations is from one snapshot, so its difference from the gap at rest is noisy. A gap is at Γ. It passes over one filled level for every 20 anions, and up to as many empty ones that are spread over fewer than ten atoms. The optical permittivity is from r²SCAN in VASP.", "check_against_measurements": {"summary": "Barriers for holes were compared with 18 photoemission values from three groups, mostly of simple oxides on GaN. A change of insulator within one group's values was 0.63 eV off, against 1.03 eV for predicting no change, but among the metal oxides alone it was hardly better than predicting no change. Barriers for electrons failed the same check (1.6 eV off, no better than no change), and oxynitrides, the interface's own dipole and the other properties are unchecked.", "properties": {"barrier for holes": {"bar": "missed, with an error in a change of 0.63 eV, where 0.5 was allowed and predicting no change gives 1.03", "least_change_taken_as_resolved": "0.65 eV"}}, "failed": {"barrier for electrons": "an error in a change of 1.63 eV, against a bar of 0.50 and 1.60 for predicting no change"}}, "known_limit": "Against 12 measured cases on GaN and SiC, ten of this method's conduction edges were within about 0.8 eV, as often high as low. MgO's was about 3 eV too low, and that of an oxide of Al and Ti 1.5 eV too high. So a change in the barrier for electrons between insulators was no better than predicting none.", "caveats": ["By our own rule, a cell is partly crystallised if its cations' strongest Bragg peak is over half a perfect crystal's. Glassy ones have 0.15 to 0.4 of it, and some lie between.", "The hybrid's gaps of these glasses can miss those of real films by about 2 eV either way. Silica's is 9.9 eV against a measured 8.9 (Afanas'ev and Stesmans, 2000), and MgO's barriers on GaN are 2.3 eV for holes and 0.1 for electrons, against a measured 1.2 and 2.8 (Supardan and colleagues, 2019)."], "quench_ps": 13.8, "partly_crystallised": false, "gap_ev": {"r2scan": 2.378, "hse06": 3.132, "dielectric_dependent_pbe0": 4.233, "dielectric_dependent_pbe0_with_vibrations": 3.851}, "cations": {"Al": {"anions_around": 3.941, "median_bond_angstrom": 1.795}, "Ca": {"anions_around": 5.1, "median_bond_angstrom": 2.37}}, "largest_force_left_ev_angstrom": 0.026, "structure_from_learned_potential": {"lattice_angstrom": [[12.233, 0.0, 0.0], [0.0, 12.233, 0.0], [0.0, 0.0, 12.233]], "sites_fractional": [["O", 0.0803, 0.9176, 0.5965], ["Al", 0.6731, 0.0804, 0.9462], ["O", 0.2936, 0.3752, 0.3796], ["O", 0.2072, 0.927, 0.1779], ["Al", 0.7082, 0.7288, 0.6794], ["O", 0.1149, 0.6809, 0.0176], ["Al", 0.8442, 0.4006, 0.9674], ["Ca", 0.5323, 0.0783, 0.1399], ["O", 0.3825, 0.3749, 0.6172], ["Al", 0.7504, 0.0946, 0.5391], ["Ca", 0.7494, 0.0635, 0.3091], ["O", 0.1357, 0.5883, 0.4959], ["N", 0.6946, 0.8663, 0.3347], ["Ca", 0.9774, 0.078, 0.5883], ["O", 0.1699, 0.7408, 0.7987], ["O", 0.6829, 0.1886, 0.4512], ["O", 0.8977, 0.1251, 0.196], ["O", 0.0007, 0.1612, 0.7747], ["Ca", 0.556, 0.9974, 0.7193], ["Ca", 0.0593, 0.8809, 0.7729], ["O", 0.8223, 0.1853, 0.6177], ["O", 0.0315, 0.2333, 0.519], ["O", 0.4982, 0.7915, 0.448], ["O", 0.1712, 0.0176, 0.4143], ["N", 0.3836, 0.2422, 0.8215], ["Al", 0.3856, 0.2377, 0.6697], ["Ca", 0.7512, 0.8649, 0.8679], ["Ca", 0.7757, 0.4775, 0.692], ["Al", 0.1768, 0.692, 0.4109], ["Al", 0.7971, 0.1949, 0.1158], ["Ca", 0.2959, 0.0655, 0.2616], ["Ca", 0.418, 0.6079, 0.3273], ["O", 0.783, 0.7552, 0.0309], ["Al", 0.5376, 0.4921, 0.6189], ["Ca", 0.5067, 0.8364, 0.0246], ["Ca", 0.8784, 0.3027, 0.4632], ["N", 0.761, 0.3723, 0.8513], ["Ca", 0.7239, 0.6065, 0.9346], ["O", 0.7545, 0.7755, 0.551], ["Ca", 0.9872, 0.08, 0.936], ["O", 0.6158, 0.8154, 0.75], ["N", 0.9922, 0.4242, 0.308], ["O", 0.2651, 0.1866, 0.611], ["Ca", 0.0129, 0.2872, 0.1868], ["O", 0.936, 0.9039, 0.9138], ["Ca", 0.1127, 0.4778, 0.9646], ["O", 0.5704, 0.1786, 0.9546], ["Ca", 0.9651, 0.5476, 0.446], ["N", 0.4847, 0.5242, 0.4805], ["Ca", 0.1832, 0.2321, 0.4363], ["Ca", 0.6923, 0.7244, 0.1913], ["Ca", 0.5772, 0.3212, 0.8138], ["O", 0.3832, 0.7343, 0.6726], ["O", 0.1404, 0.1438, 0.0043], ["N", 0.843, 0.999, 0.4672], ["Ca", 0.1905, 0.4671, 0.2601], ["Ca", 0.8691, 0.5036, 0.1959], ["O", 0.0666, 0.7872, 0.3843], ["O", 0.2308, 0.6604, 0.2814], ["O", 0.6501, 0.963, 0.0267], ["O", 0.8021, 0.6926, 0.7841], ["O", 0.5566, 0.6678, 0.9673], ["Ca", 0.1861, 0.1941, 0.8224], ["Ca", 0.0476, 0.0251, 0.2594], ["O", 0.2886, 0.5681, 0.9182], ["N", 0.462, 0.9858, 0.2984], ["O", 0.6748, 0.1758, 0.1828], ["Ca", 0.3263, 0.4281, 0.8013], ["Ca", 0.5005, 0.6645, 0.793], ["O", 0.1975, 0.9932, 0.8084], ["Al", 0.2186, 0.2241, 0.0978], ["Ca", 0.3311, 0.8324, 0.2809], ["Ca", 0.8843, 0.8069, 0.3546], ["N", 0.3617, 0.1695, 0.0874], ["O", 0.847, 0.3272, 0.0929], ["O", 0.6443, 0.9937, 0.5581], ["Ca", 0.2221, 0.6575, 0.6426], ["O", 0.4243, 0.006, 0.9134], ["O", 0.6406, 0.6059, 0.6391], ["Al", 0.7267, 0.8991, 0.4821], ["Ca", 0.8373, 0.9256, 0.0825], ["Al", 0.3961, 0.8119, 0.5498], ["Ca", 0.413, 0.6057, 0.0627], ["O", 0.9065, 0.4402, 0.5794], ["O", 0.5034, 0.4869, 0.7627], ["O", 0.1469, 0.3825, 0.8064], ["Ca", 0.4338, 0.3253, 0.242], ["O", 0.9548, 0.8749, 0.2022], ["N", 0.2607, 0.7961, 0.4818], ["O", 0.1633, 0.1862, 0.2349], ["O", 0.8069, 0.1259, 0.9879], ["O", 0.4056, 0.947, 0.6097], ["O", 0.8025, 0.6329, 0.3191], ["O", 0.3281, 0.7908, 0.9656], ["Al", 0.5877, 0.2688, 0.5269], ["Al", 0.4001, 0.3988, 0.4741], ["Al", 0.4258, 0.1549, 0.9381], ["Ca", 0.0301, 0.3345, 0.6737], ["N", 0.4996, 0.7524, 0.2122], ["Ca", 0.8184, 0.1956, 0.7919], ["O", 0.7047, 0.0443, 0.8125], ["O", 0.1682, 0.361, 0.0975], ["N", 0.9068, 0.5278, 0.9987], ["O", 0.5157, 0.1816, 0.6245], ["O", 0.6325, 0.3775, 0.6094], ["Al", 0.545, 0.8583, 0.3185], ["Al", 0.137, 0.8866, 0.4682], ["O", 0.4849, 0.2857, 0.4268], ["Ca", 0.2547, 0.9861, 0.0036], ["Al", 0.2241, 0.697, 0.9257], ["Ca", 0.4899, 0.0574, 0.4731], ["Ca", 0.3363, 0.8743, 0.7973], ["Ca", 0.1042, 0.7729, 0.1771], ["Ca", 0.9459, 0.7059, 0.9473], ["Ca", 0.2379, 0.0168, 0.6203], ["Ca", 0.6432, 0.6547, 0.4515], ["O", 0.3996, 0.487, 0.195]]}, "structure_after_r2scan": {"lattice_angstrom": [[12.091, 0.064, 0.446], [0.064, 12.422, -0.227], [0.446, -0.227, 11.894]], "sites_fractional": [["O", 0.0937, 0.9172, 0.6227], ["Al", 0.6656, 0.0827, 0.9322], ["O", 0.3356, 0.4068, 0.3403], ["O", 0.2307, 0.9187, 0.1747], ["Al", 0.7106, 0.7397, 0.6666], ["O", 0.1162, 0.6919, 0.0119], ["Al", 0.8314, 0.4126, 0.9783], ["Ca", 0.5019, 0.0815, 0.1303], ["O", 0.3334, 0.3667, 0.5875], ["Al", 0.7636, 0.1115, 0.5477], ["Ca", 0.6927, 0.0993, 0.3193], ["O", 0.1725, 0.5618, 0.4685], ["N", 0.7052, 0.9009, 0.318], ["Ca", 0.9971, 0.0716, 0.5758], ["O", 0.2066, 0.6981, 0.7818], ["O", 0.7187, 0.217, 0.4602], ["O", 0.8584, 0.1277, 0.2083], ["O", 0.0268, 0.1612, 0.7942], ["Ca", 0.557, 0.987, 0.7261], ["Ca", 0.0661, 0.8211, 0.7796], ["O", 0.8433, 0.1906, 0.6309], ["O", 0.0577, 0.2345, 0.5316], ["O", 0.5065, 0.8292, 0.4491], ["O", 0.1151, 0.9842, 0.4059], ["N", 0.3427, 0.233, 0.7985], ["Al", 0.3757, 0.2398, 0.6448], ["Ca", 0.7698, 0.8701, 0.8596], ["Ca", 0.7835, 0.4928, 0.6864], ["Al", 0.1862, 0.6815, 0.4001], ["Al", 0.7777, 0.1997, 0.115], ["Ca", 0.2571, 0.0524, 0.3017], ["Ca", 0.4157, 0.5879, 0.3141], ["O", 0.743, 0.7682, 0.0262], ["Al", 0.5467, 0.512, 0.6115], ["Ca", 0.541, 0.8127, 0.02], ["Ca", 0.9031, 0.3037, 0.4707], ["N", 0.7694, 0.3846, 0.8481], ["Ca", 0.7465, 0.6168, 0.9098], ["O", 0.745, 0.7951, 0.5329], ["Ca", 0.0105, 0.0392, 0.9353], ["O", 0.6186, 0.8159, 0.7627], ["N", 0.9886, 0.4166, 0.3187], ["O", 0.3087, 0.1522, 0.55], ["Ca", 0.0051, 0.2647, 0.1882], ["O", 0.9373, 0.8785, 0.9158], ["Ca", 0.0929, 0.4972, 0.9859], ["O", 0.5621, 0.1802, 0.909], ["Ca", 0.9909, 0.5472, 0.4648], ["N", 0.4699, 0.5425, 0.4905], ["Ca", 0.2127, 0.2749, 0.4514], ["Ca", 0.6542, 0.6383, 0.1551], ["Ca", 0.5836, 0.3293, 0.7905], ["O", 0.4085, 0.7367, 0.6564], ["O", 0.117, 0.1375, 0.0555], ["N", 0.8535, 0.0131, 0.4646], ["Ca", 0.1761, 0.4508, 0.2634], ["Ca", 0.8507, 0.4834, 0.2214], ["O", 0.0558, 0.7548, 0.407], ["O", 0.2411, 0.6536, 0.2591], ["O", 0.629, 0.9773, 0.0218], ["O", 0.8151, 0.6964, 0.7497], ["O", 0.5713, 0.6349, 0.9628], ["Ca", 0.1584, 0.2444, 0.8974], ["Ca", 0.9681, 0.0042, 0.2998], ["O", 0.2813, 0.5433, 0.945], ["N", 0.4594, 0.9973, 0.2989], ["O", 0.6399, 0.2011, 0.175], ["Ca", 0.3058, 0.4268, 0.7963], ["Ca", 0.4986, 0.6678, 0.7977], ["O", 0.1728, 0.9555, 0.852], ["Al", 0.2222, 0.2235, 0.1192], ["Ca", 0.3465, 0.8305, 0.2763], ["Ca", 0.8625, 0.7688, 0.3451], ["N", 0.3537, 0.172, 0.0575], ["O", 0.8431, 0.3247, 0.0934], ["O", 0.6433, 0.0225, 0.5491], ["Ca", 0.2852, 0.6179, 0.6099], ["O", 0.4153, 0.01, 0.8783], ["O", 0.6426, 0.6183, 0.6324], ["Al", 0.7314, 0.9232, 0.4696], ["Ca", 0.7779, 0.9183, 0.1275], ["Al", 0.391, 0.8242, 0.5474], ["Ca", 0.4192, 0.5891, 0.0538], ["O", 0.9276, 0.4417, 0.5902], ["O", 0.4792, 0.4907, 0.7456], ["O", 0.1214, 0.4, 0.8266], ["Ca", 0.4974, 0.3347, 0.2244], ["O", 0.9429, 0.8442, 0.1906], ["N", 0.2648, 0.7872, 0.471], ["O", 0.1867, 0.2159, 0.2662], ["O", 0.7923, 0.1275, 0.9859], ["O", 0.3814, 0.9489, 0.6275], ["O", 0.7631, 0.6247, 0.3122], ["O", 0.3616, 0.7526, 0.9451], ["Al", 0.6032, 0.2881, 0.5206], ["Al", 0.4107, 0.4107, 0.4621], ["Al", 0.4138, 0.1549, 0.9065], ["Ca", 0.0211, 0.3292, 0.6941], ["N", 0.5132, 0.7553, 0.2149], ["Ca", 0.836, 0.1948, 0.8107], ["O", 0.7188, 0.0369, 0.7988], ["O", 0.1589, 0.3514, 0.0886], ["N", 0.8794, 0.5421, 0.0286], ["O", 0.5223, 0.2154, 0.622], ["O", 0.6431, 0.4006, 0.6008], ["Al", 0.5558, 0.8743, 0.3083], ["Al", 0.1299, 0.8688, 0.4845], ["O", 0.5148, 0.3119, 0.4152], ["Ca", 0.2581, 0.9975, 0.0114], ["Al", 0.2388, 0.6764, 0.9212], ["Ca", 0.4628, 0.0529, 0.491], ["Ca", 0.3324, 0.8584, 0.7947], ["Ca", 0.1214, 0.78, 0.1798], ["Ca", 0.9315, 0.7331, 0.0278], ["Ca", 0.2218, 0.0486, 0.6902], ["Ca", 0.6193, 0.6774, 0.4444], ["O", 0.5187, 0.5013, 0.1781]]}, "run_times": ["r²SCAN and HSE06 on the channel's crystal in our DFT code (4 atoms): 11 s on 16 vCPUs (Intel Xeon).", "melt, quench and vibrations of the glass with PET-MAD, 6 runs (117 atoms): 1,423 to 1,613 s each on 4 vCPUs (AMD EPYC).", "r²SCAN relaxation of the glass in our DFT code, 6 runs (117 atoms): 205 to 832 s each on 16 vCPUs (AMD EPYC, Intel Xeon).", "levels of the glass in our DFT code, once with HSE06 and twice with dielectric-dependent PBE0, 6 runs (117 atoms): 397 to 1,168 s each on 16 vCPUs (Intel Xeon).", "melt and quench of the insulator on the channel with PET-MAD, 10 runs (299 atoms): 683 to 2,043 s each on 16 vCPUs (AMD EPYC).", "r²SCAN relaxation of the stack in our DFT code, 10 runs (389 atoms): 645 to 1,623 s each on 16 vCPUs (AMD EPYC, Intel Xeon)."]}